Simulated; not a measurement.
{"formula": "Ba2CeAg5S6", "space_group": "C2/m", "property": "magnetic ground state among collinear orders", "method": {"name": "r²SCAN", "program": "dft", "known_error": "On compounds of Ce, Yb and the actinides in our tests, it told rightly whether a magnet has a net moment or is an antiferromagnet in 29 of 41, and gave moments to 30 of 43 that have no magnetic order. Its competing phases and elements may have used any of our builds. Put on one zero, their energies agreed within 0.13 meV per atom in nine of ten, but about one magnetic run in fifty ended in another state."}, "notes": ["The moments are spins alone, and a site's is that within a sphere whose radius is about 0.4 of its atom's shortest bond.", "r²SCAN leaves the 4f electron of trivalent Ce at the Fermi level, which can make an insulator a metal. A partly filled 4f shell has several states in r²SCAN, and a calculation can end in one that is up to 0.1 eV per atom above the lowest.", "Beside the open 4f shell of trivalent Ce, Eu or Yb, the gap in r²SCAN usually opens at the 4f levels, and was 4 to 8 times too narrow in our tests on five oxides.", "The moment on Ce is the spin alone, without the orbital moment, which opposes the spin and is usually larger."], "caution": "Some of these results are doubtful; see the notes after them.", "values": {"magnetic_order": "ferromagnetic", "kind_of_order_is_decided_in_this_method": false, "net_moment_μB_per_formula_unit": 1.0, "magnetisation_T": 0.035, "site_moments_μB": {"Ce": 1.0}, "list_of_orders": [{"order": "spins opposed in all of the Ce–Ce pairs at 4.25 Å, half at 7.32 Å and all at 11.24 Å", "energy_meV_per_magnetic_atom": -2.5}, {"order": "spins opposed in all of the Ce–Ce pairs at 4.25 Å, half at 7.32 Å and none at 11.24 Å", "energy_meV_per_magnetic_atom": -2.5}, {"order": "spins opposed in none of the Ce–Ce pairs at 4.25 Å, all at 7.32 Å and all at 11.24 Å", "energy_meV_per_magnetic_atom": -0.1}, {"order": "parallel spins", "energy_meV_per_magnetic_atom": 0}]}, "structure": {"cell": {"a": 14.004, "b": 4.252, "c": 11.244, "beta": 94.79}, "sites": [["Ag", "2a", 0, 0, 0], ["Ag", "4i", 0.0194, 0, 0.2533], ["Ag", "4i", 0.3562, 0, 0.0371], ["Ba", "4i", 0.2515, 0, 0.7078], ["Ce", "2d", 0, 0.5, 0.5], ["S", "4i", 0.1307, 0, 0.4489], ["S", "4i", 0.1583, 0, 0.0998], ["S", "4i", 0.4141, 0, 0.2594]], "relaxed_in": "r²SCAN", "starting_structure": "a calculated one, made by putting other elements into a structure from the Materials Project or the Crystallography Open Database and relaxing it with the learned potential PET-OMat"}, "ground_state": {"method": "r²SCAN", "program": "dft", "energy_above_hull_meV_per_atom": 0}, "notes_on_the_results": {"notes": ["By their coarse meshes of k-points, the list's energies can be several meV off.", "The magnetic order is undecided, since the lowest states are too close to rank with confidence. One of them has opposed spins and no net moment, and the values are for another.", "No state is clearly lower than this one, of those found from seven collinear starts. The list's distances and energies, per Ce, are from rougher runs with fewer k-points, on the structure relaxed from parallel spins. With the full k-points, and relaxed only where that promised a gain, the best other state lies 0.1 meV per Ce lower. That is so slight that parallel spins are shown by convention. The gap depends on the order: in r²SCAN and on the same k-points, another state, with opposed spins and no net moment, has a gap that is 0.07 eV wider. The list leaves out further states, from +0.1 up."]}}